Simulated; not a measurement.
{"formula": "RbNa2TmF6", "space_group": "R3", "property": "point defect", "of": {"defect": "Ho on Na's site", "site": ["Na", "3a", 0, 0, 0.2176]}, "method": {"name": "HSE06 supercell at one k-point, with the atoms held where r²SCAN left them after a search in PBEsol, and corrected for its size, with the 4f electrons of Ho held in the core, as many as Ho³⁺ has", "program": "VASP 6.6.1, with our DFT code for the band gap and the permittivities, and pydefect 0.10.1 for the correction", "known_error": "This sort of defect wasn't checked systematically, but donors' levels deeper than 0.1 eV were 0.3 eV from measured ones on average, and anion vacancies' 0.5 eV; any level at which the 4f shell of Ho gains or loses an electron is missing, and so is any charge that needs one."}, "notes": ["Only the nearest neighbours are listed, so longer bonds may be left out.", "The remaining notes are on the crystal's structure and ground state.", "Tm is calculated as trivalent, with its 4f electrons held in the core, so their moment and levels are left out. Its PAW file is pslibrary's, regenerated with an added f projector that was set by agreement with VASP.", "Tm's empty 4f level may really lie below the conduction band, and narrow the gap.", "The gap in r²SCAN is usually too narrow, unless a real 4f level lies inside it."], "caution": "Some of these results are doubtful; see the notes after them.", "structure": {"cell": {"a": 5.939, "c": 15.835}, "sites": [["Rb", "3a", 0, 0, 0], ["Na", "3a", 0, 0, 0.2176], ["Na", "3a", 0, 0, 0.7309], ["Tm", "3a", 0, 0, 0.5267], ["F", "9b", 0.0112, 0.3436, 0.1335], ["F", "9b", 0.1182, 0.7482, 0.2845]], "relaxed_in": "r²SCAN", "starting_structure": "a calculated one from the Alexandria database"}, "values": {"host_band_gap_eV": 8.53, "stable_charges": [2, 0], "further_charges_may_be_stable": true, "transition_levels": [{"charges": "+2/0", "above_valence_band_eV": 7.06, "below_conduction_band_eV": 1.47}]}, "ground_state": {"method": "r²SCAN", "program": "our DFT code", "energy_above_hull_meV_per_atom": 58, "magnetic_order_without_4f_moments": "none"}, "notes_on_the_results": {"notes": ["Charges from +2 to −2 were calculated, in a supercell of 60 atoms whose images lie 10.5 Å apart. There, at one mean-value k-point, away from Γ, VASP relaxed 21 defect structures with PBEsol, and then, with r²SCAN, the best at each charge that the defect held. A relaxation stops, often at its first step in the second functional, once it is predicted to gain under 4 meV more in the first or 8 meV in the second, and that gain is counted. One that runs out of steps may have up to 50 meV left. The size correction (after Kumagai and Oba) uses a static permittivity of 4.9 to 5.9 by axis. Of two sites it is on the one that is lowest at a charge of +2, by 0.17 eV in PBEsol. Its other charges were started only there, and on another site its levels may differ.", "VASP then ran HSE06 on four of the defect's structures and on the perfect cell, with the atoms held. Those are the states that were stable in r²SCAN or might become so, and the hybrid hasn't tested any other charge. The valence-band top is the perfect cell's highest level, moved by r²SCAN's step from its k-point to the true top, and the gap of 8.5 eV is HSE06's by our DFT code. The 4f electrons of Tm are held in the core, so any band edge, level or trapping that they would bring is left out.", "As the Fermi level rises through the gap, the defect's charge goes from +2 to 0. (+2/0) lies 7.06 eV above the valence-band top and 1.47 eV below the conduction-band bottom. It takes more than one electron at once, but there the charge +1 lies 0.04 eV higher, so near that a negative U isn't shown. No negative state was found to be stable in the gap (though the crossing (0/−1) lies only 0.08 eV inside the conduction band).", "Counting from the valence-band top, the study from r²SCAN's energies, in the same gap, has (+2/0) at 6.94 eV; (0/−1) at 8.46 eV.", "At a charge of +2, it has 6 F at 2.13 to 2.22 Å, where Na had 6 F at 2.21 to 2.41 Å. At a charge of 0, it has 6 F at 2.17 to 2.31 Å, where Na had 6 F at 2.21 to 2.41 Å, and one F atom has moved 2.6 Å off its site.", "At a charge of −2 at least one starting structure didn't settle, or rearranged the whole cell, and is left out. The 4f electrons of Ho are held in the core, so any band edge, level or trapping that they would bring is left out.", "HSE06 often makes so wide a gap too narrow, by a few tenths of an eV or, in the widest, by over 2 eV, so levels may lie further from one edge or both than is given, and one just inside the true gap may be missed."]}, "run_times": {"this_property": ["Our DFT code, r²SCAN single point (10 atoms, 4×4×4 k-mesh): 9 s on 4 vCPUs (Intel Xeon).", "Our DFT code, HSE06 single point with band energies (10 atoms, 50 k-points, bands at 1 k-point): 34 s on 16 vCPUs (Intel Xeon).", "Our DFT code, r²SCAN single point with band energies (10 atoms, 5×5×5 k-mesh, bands at 4 k-points): 14 s on 4 vCPUs (Intel Xeon).", "Our DFT code, r²SCAN DFPT Γ-point phonons, permittivity and Born charges with their ground state (10 atoms, 4×4×4 k-mesh): 2.7 min on 16 vCPUs (Intel Xeon).", "pydefect, finite-size charge corrections, 24 runs: 2 to 3 s each on 4 vCPUs, summing to 51 s.", "Its runs, timed or not, include those on the perfect crystal, and the semilocal search for the defect's structures."]}}